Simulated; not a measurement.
{"formula": "YAu", "space_group": "Cmcm", "property": "relaxed structure and formation energy", "method": {"name": "r²SCAN", "program": "our DFT code", "known_error": "On alloys and other crystals with few anions or none in our tests, it missed measured formation enthalpies by 0.05 eV per atom and volumes by 1.5% on average."}, "notes": ["A learned potential took the relaxation's first steps, and DFT finished it. No distortion of lower symmetry was looked for, except any that an order of spins or orbitals brings, so the crystal may be unstable against one.", "The values with spin–orbit coupling rest on a further run, with no atom moved. All the others leave it out. In our tests on six compounds, our DFT code and VASP differed by 0.01 eV per atom on average in the coupling's effect on the formation energy.", "The hull is built from a list of measured and predicted phases of these elements, in the same method. Most of those were relaxed by a learned potential and then loosely by DFT, which in a few left the potential's cell as it was.", "In our tests the cohesive energies of 22 transition metals missed by 0.4 eV per atom on average, and a compound carries its elements' errors in proportion.", "The states at the Fermi level are averaged over about 0.1 eV.", "The formation energy is relative to hcp Y (ferromagnetic in r²SCAN, unlike the real metal; the moments lower it by about 40 meV per atom) and fcc Au."], "values": {"formation_energy_eV_per_atom": -0.957, "energy_above_hull_meV_per_atom": 0, "cohesive_energy_eV_per_atom": 4.73, "band_gap_eV": 0.0, "states_at_fermi_level_per_eV_per_atom": 0.71, "unenhanced_sommerfeld_coefficient_mJ_per_K2_per_mol_of_atoms": 1.68, "density_g_per_cm3": 9.98, "volume_Å3_per_atom": 23.79, "magnetic_order": "none", "formation_energy_with_spin_orbit_eV_per_atom": -1.0, "band_gap_with_spin_orbit_eV": 0.0, "states_at_fermi_level_with_spin_orbit_per_eV_per_atom": 0.68, "dimensions_of_bonding": 3, "is_polar": false, "nearest_neighbours_Å": {"Y–Au": 3.01}, "neighbours": {"Y": "7 Au (1 at 3.01, 4 at 3.03 and 2 at 3.10 Å)", "Au": "7 Y (1 at 3.01, 4 at 3.03 and 2 at 3.10 Å) and 2 Au at 3.01 Å"}, "shortest_distances_of_other_pairs_Å": {"Y–Y": 3.74}, "lowest_mixture_of_other_formulas": [{"formula": "Y3Au4", "space_group": "R-3", "share_of_atoms": 0.7, "formation_energy_eV_per_atom": -0.933, "structure_is_by_analogy": true}, {"formula": "Y2Au", "space_group": "Pnma", "share_of_atoms": 0.3, "formation_energy_eV_per_atom": -0.709, "structure_is_from": "the Materials Project"}], "energy_above_that_mixture_meV_per_atom": -92}, "measured": ["Measured on YAu (Pm-3m): volume 22.54 Å³/atom (diffraction)."], "structure": {"cell": {"a": 3.743, "b": 10.964, "c": 4.638}, "sites": [["Y", "4c", 0, 0.1383, 0.25], ["Au", "4c", 0, 0.4125, 0.25]], "relaxed_in": "r²SCAN", "before_relaxation": {"source": "a calculated one from the Materials Project", "space_group": "Cmcm", "cell": {"a": 3.746, "b": 10.944, "c": 4.641}, "sites": [["Y", "4c", 0, 0.1385, 0.25], ["Au", "4c", 0, 0.4129, 0.25]]}}, "notes_on_the_results": {"notes": ["Another structure of this formula, one built by analogy with a form of CeAu, in space group Pnma, lies 10 meV per atom above the crystal.", "The relaxed crystal is itself among the listed phases, one from the Materials Project, and the Materials Project or the COD lists a sample in its space group.", "No lower state came from starting with parallel or opposed spins."]}, "run_times": {"relaxation_and_ground_state": ["Our DFT code, r²SCAN single point, 9 runs: from 2 s (4 atoms, 384 k-points, light settings) to 32 s (4 atoms, 320 k-points, spin-polarised, light settings) on 4 vCPUs (AMD EPYC), summing to 2.1 min.", "Our DFT code, r²SCAN single point, 2 runs (8 atoms, 192 k-points, spin-polarised, light settings): 7 to 15 s each on 16 vCPUs.", "Our DFT code, r²SCAN relaxation (4 atoms, 420 k-points, 6 steps): 15 s on 4 vCPUs (AMD EPYC).", "Our DFT code, r²SCAN relaxation (4 atoms, 2,160 k-points, 8 steps): 77 s on 16 vCPUs (AMD EPYC).", "Our DFT code, r²SCAN single point with band energies (4 atoms, 480 k-points, bands at 374 k-points): 10 s on 4 vCPUs (AMD EPYC).", "Our DFT code, r²SCAN single point with density of states (4 atoms, 1,755 k-points): 39 s on 4 vCPUs (AMD EPYC).", "Our DFT code, r²SCAN+SOC single point with density of states (4 atoms, 1,755 k-points): 79 s on 16 vCPUs (AMD EPYC).", "Together these used 60 vCPU-minutes."]}}